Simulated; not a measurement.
{"formula": "Rh3In2S2", "space_group": "R-3m", "property": "surface energy and work function", "of": {"face": "(1 0 -1 1)", "termination": "half a plane of RhIn, with S at 0.99 Å beneath it as cut"}, "method": {"name": "r²SCAN on a slab", "program": "dft", "known_error": "In our r²SCAN tests, work functions were 0.2 eV too low on average and up to 0.7 (37 faces of 16 crystals), and five elements' mean surface energies within 21% of measurement; compounds' are untested."}, "notes": ["The surface stress is rough: in our test on one face of a metal, it went from 0.8 to 1.9 N/m with the mesh and the thickness.", "The cut leaves half of one plane on each side, and a face that ends in a whole plane can have very different values.", "The cut breaks 11.1 Rh–In (2.79 to 2.82 Å), 7.4 Rh–Rh (2.82 Å), 3.7 In–S (2.92 Å) and 3.7 Rh–S (2.29 Å) bonds per nm², besides 7.4 In–S (3.32 Å) contacts, for the two new faces together.", "The slab is bare and stoichiometric. A learned potential (PET-OMat) chose its cut and starting positions, from which r²SCAN relaxed it. A reconstruction may have been missed, and no other thickness was tried."], "values": {"surface_energy_J_per_m2": 1.12, "work_function_eV": 4.47, "tensile_surface_stress_averaged_over_directions_N_per_m": 1.1, "outer_atoms_move_out_from_slab_middle_A": {"In": -0.26, "Rh": -0.07}}, "structure": {"cell": {"a": 5.632, "c": 13.608}, "sites": [["Rh", "9d", 0.5, 0, 0.5], ["In", "3a", 0, 0, 0], ["In", "3b", 0, 0, 0.5], ["S", "6c", 0, 0, 0.2851]], "relaxed_in": "r²SCAN", "starting_structure": "a calculated one from the Materials Project", "slab": {"atoms": 42, "thickness_A": 13.8, "surface_cell": {"a": 5.63, "b": 9.64, "gamma": 90.0}}}, "ground_state": {"method": "r²SCAN", "program": "dft", "energy_above_hull_meV_per_atom": 0, "magnetic_order": "none"}, "notes_on_the_results": {"notes": ["Another cut of this face gives 1.22 J/m², as the mean of its two sides."]}, "run_times": {"this_property": ["The learned potential PET-OMat, first guess at the structure, which DFT may not use (7 atoms): 10 s on 4 vCPUs (Intel Xeon).", "The learned potential PET-OMat, screening and relaxations of candidate slabs, 3 runs (at most 112 atoms): from 47 s (1 face) to 4.2 min (12 faces) on 16 vCPUs (AMD EPYC), summing to 6.0 min.", "r²SCAN relaxation in a fixed cell, 5 runs (cell with vacuum): from 20 s (21 atoms, 49 k-points, 5 steps) to 68 s (28 atoms, 49 k-points, 6 steps) on 16 vCPUs (AMD EPYC), summing to 3.9 min.", "r²SCAN single point, 7 runs: from 19 s (21 atoms, 100 k-points, cell with vacuum) to 76 s (42 atoms, 60 k-points, cell with vacuum) on 16 vCPUs (AMD EPYC), summing to 6.3 min.", "r²SCAN single point, 3 runs (7 atoms): from 38 s (1,500 k-points) to 84 s (1,700 k-points) on 4 vCPUs (AMD EPYC), summing to 2.7 min.", "Together these used 4.5 vCPU-hours.", "These runs were for 5 cuts of its faces together."]}}